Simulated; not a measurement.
{"formula": "MgCoP2O7", "space_group": "C2", "property": "a calculation that gave no result", "of": {"calculation": "the vibrations' shifts with pressure"}, "method": {"name": "the vibrations' shifts with pressure, for the crystal as relaxed in r²SCAN+U (U = 2.3 eV on Co)", "program": "dft"}, "notes": ["The remaining notes are on the crystal's structure and ground state.", "In our tests on oxides, the gap in r²SCAN with a U missed measured ones by 0.5 eV on average, and was about as often too wide as too narrow.", "r²SCAN+U can choose the wrong magnetic order, or give one to a crystal that really has none."], "structure": {"cell": {"a": 6.492, "b": 8.298, "c": 4.509, "beta": 103.4}, "sites": [["Mg", "2a", 0, 0, 0], ["Co", "2a", 0, 0.6224, 0], ["P", "4c", 0.2183, 0.3165, 0.4072], ["O", "2b", 0, 0.3363, 0.5], ["O", "4c", 0.1212, 0.8126, 0.2872], ["O", "4c", 0.2154, 0.1629, 0.2242], ["O", "4c", 0.2364, 0.4671, 0.2195]], "relaxed_in": "r²SCAN+U (U = 2.3 eV on Co)", "starting_structure": "a calculated one from the Materials Project"}, "ground_state": {"method": "r²SCAN+U", "program": "dft", "energy_above_hull_meV_per_atom": 5, "magnetic_order": "antiferromagnetic"}, "notes_on_the_results": {"notes": ["The force constants of the relaxed, squeezed and stretched cells couldn't all be had. The electrons, or their response, did not reach self-consistency."]}, "run_times": {"this_calculation": ["r²SCAN+U relaxation in a fixed cell, 7 runs (22 atoms, 192 k-points, spin-polarised): from 39 s (2 steps) to 1.8 min (5 steps) on 16 vCPUs (AMD EPYC), summing to 8.3 min.", "r²SCAN+U finite-difference Γ-point phonons with their ground state, with its SCF unconverged, 2 runs (22 atoms, 45 k-points, spin-polarised): 11 to 18 min each on 16 vCPUs (Intel Xeon).", "Together these used 10 vCPU-hours."]}}